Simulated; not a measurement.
{"formula": "BaRu2O6", "space_group": "P-31m", "property": "barrier to an ion's migration", "of": {"ion": "Ba", "charge": 2, "mechanism": "interstitial", "path": "the easiest that leads in all three directions"}, "method": {"name": "r²SCAN in a supercell, on paths from nudged elastic bands in the learned potential PET-OMat", "program": "The DFT code, with UPET 0.3.1 and ASE 3.30 for the paths", "known_error": "For insulators' own interstitials we have compared only four barriers with measurements, and plain r²SCAN was 0.2 to 0.4 eV too low for F in three fluorites, and 0.06 for Ag in AgBr; the highest of those barriers is about 1.0 eV; none of those tests was on a magnet."}, "notes": ["The barrier is the least energy, above the lowest form of one isolated interstitial, at which the hops that were found join into one network in three directions. The energy to make the interstitial, its binding to other defects, and zero-point motion are left out.", "The supercell has 54 atoms and repeats every 9.1 Å, with the crystal's lattice held. The interstitial is made by adding Ba²⁺, against a uniform background charge, so no polaron goes with it.", "The potential's own figures and the hops' lengths come from structures that the learned potential PET-OMat relaxed and DFT didn't. The potential was trained on PBE, and has no notion of charge.", "Within one search, any second potential only recalculates the energies, with no atom moved, and its figures aren't given here.", "The search follows a limited number of forms and hops, and can miss a lower path.", "Fixed settings of the search for hops, unless a run says otherwise: BFGS relaxes the defect's forms to 0.015 eV/Å or for 150 steps, whichever comes first. Each hop is first relaxed halfway along, in up to 5 of the roomiest ways past the atoms in between. Only hops that may bear on a barrier, and a few more, get a band, by one of those ways. Another way gets one only if its middle lies below that band's top, so a lower way can be missed. A band starts with 5 to 9 images between its ends, and has springs of 1 eV/Å² and the improved tangent. FIRE moves it to 0.3 eV/Å or for 25 steps, and then, with its top image climbing and looser limits for the others, to 0.04 eV/Å or for 80 steps. A band that passes a resting place is split there. A top image that hasn't settled is then moved on its own, by BFGS. A hop is given up if its ends relax to other places, if over 0.12 eV/Å is left on its top image, or if an atom jumps over 2.2 Å between images. In a larger cell BFGS relaxes each form and saddle to 0.01 eV/Å or for 110 steps, with a saddle kept from moving along its unstable mode, or along its band if none is found. It counts as lost there if its fastest atom's distance to one of its 4 nearest neighbours changes by over 0.3 Å. Any band still running 120 minutes into the search is stopped, and so is any relaxation at 180 minutes.", "Fixed settings of the denser bands in PET-OMat: up to 12 hops that still have no saddle, and may decide the easiest path or the barrier that was asked for, get such bands from two starts, and keep the lower. Those have 7 to 35 images between their ends, whatever number the run has set, and springs of 5 eV/Å². FIRE moves them whole for up to 250 steps, and only then do their top images climb, by BFGS. They are given up 220 minutes into the search, and in this potential the search's other two limits on time are 180 minutes longer than usual.", "Fixed settings of DFT's correction of a hop: it takes up to 10 quasi-Newton steps, which start from the potential's force constants and move no atom over 0.2 Å. They end once the next is predicted to change the energy by under 0.02 eV, or 0.06 after the last that is allowed, and that change is added. A saddle whose first forces reach 0.15 eV/Å (rms) is also tested by a step off it, if any step is left.", "The remaining notes are on the crystal's structure and ground state.", "r²SCAN can choose the wrong magnetic order, or give one to a crystal that really has none."], "caution": "Some of these results are doubtful; see the notes after them.", "structure": {"cell": {"a": 5.248, "c": 5.636}, "sites": [["Ba", "1a", 0, 0, 0], ["Ru", "2d", "1/3", "2/3", 0.5], ["O", "6k", 0.385, 0, 0.3123]], "relaxed_in": "r²SCAN", "starting_structure": "a calculated one from the Open Quantum Materials Database"}, "values": {"barrier_in_all_three_directions_eV": 3.53, "hops_calculated_in_DFT": [{"between": "two like interstitial sites", "length_Å": 5.64, "direction": "along c", "saddle_above_the_lowest_form_eV": 3.53}], "neighbours_of_the_moving_ion": {"at_the_limiting_saddle": "3 O at 2.34 to 2.51 Å, 4 more O at 2.75 to 3.01 Å and 5 Ru at 3.08 to 3.60 Å", "nearest_other_atom_there": "Ba at 2.99 Å", "nearest_O_there_had_they_not_moved": "1.77 to 2.71 Å"}, "by_the_learned_potential_alone": {"barrier_in_all_three_directions_without_size_correction_eV": null, "energies_along_the_limiting_hop_without_size_correction_eV": [0.0, 0.15, 0.62, 0.86, 0.66, 0.19, 0.02, 0.3, 0.83, 1.39, 2.15, 3.08, 2.91, 2.6, 2.37, 2.31, 2.41, 2.68, 2.75, 2.59, 2.28, 2.34, 2.41, 2.62, 3.06, 2.84, 1.86, 1.28, 0.77, 0.27, 0.02, 0.25, 0.71, 0.85, 0.58, 0.14, 0.0], "limiting_hop_bows_by_Å": 3.0}}, "ground_state": {"method": "r²SCAN", "program": "dft", "energy_above_hull_meV_per_atom": 0, "magnetic_order": "antiferromagnetic"}, "notes_on_the_results": {"notes": ["As the potential relaxes it in this supercell, without DFT, the interstitial is at (0.33, 0.67, 0.00), with 6 O at 2.58 Å and 2 Ru at 3.12 Å.", "The path also needs 1 other kind of hop, with a lower saddle, which this calculation left to the potential. As the potential relaxes it, the path of the 3.53 eV hop bows 3.0 Å, so there may be other ways between its ends, which weren't followed.", "The barrier isn't corrected for the strain between the defect and its periodic copies, which is often worth 0.1 eV. The potential's correction, from a cell of 324 atoms (15.7 Å), wasn't applied, since its energies shift there against each other by up to 0.51 eV, which is more than strain would explain, so the cell's size may matter more than usual. With the larger cell's energies, the potential's own barrier would go from 3.08 to 2.57 eV. No elastic band was run there, and its forms and saddles were only relaxed again, so one of them may have turned into another.", "In the potential, and before any correction for the cell's size, the limiting hop has a resting place on the way, 3.07 eV below the saddle.", "The supercell's net moment is 0.0 μB with the interstitial at rest, and 0.0 at the saddle. Each was started from one pattern of spins, and other states of the spins or orbitals, which weren't searched, could shift the barrier.", "On the potential's interstitial and saddle, r²SCAN found forces of 0.39 eV/Å (rms). Relaxing them in r²SCAN moved atoms by up to 0.31 Å. That took 1 step for the interstitial and 3 steps for the saddle.", "Of 4 candidate hops, the potential has a finished band for each. With no correction for the cell's size, it has the limiting hop's top at 3.08 eV. The lowest hops that this calculation left to the potential are one of 3.00 Å along ⟨1 −1 0⟩, with its top at 0.56 eV; one in which 2 atoms move together, by 3.02 and 3.02 Å, at 0.57 eV; one in which 2 atoms move together, by 3.04 and 3.03 Å, at 0.71 eV by a path that bows 2.2 Å.", "The easiest path, which crosses the crystal in the ab plane, takes 0.60 eV, by a calculation that rests partly on structures which only the potential relaxed.", "The potential's own barrier has no value, since the top of a hop that may decide the barrier changes from 0.56 to 0.22 eV between supercells of 54 and 324 atoms. Taken as they stand, its energies give 3.08 eV in this supercell. The potential's own barrier is rough, as any over 3 eV is, since a potential learns few cells that are so squeezed. PET-OMat takes no spins as input, and learned mostly from parallel ones.", "The remaining notes are on the crystal's structure and ground state.", "Without a U, the gap in r²SCAN of a compound with moments on an open d shell can be several times too narrow.", "The ground state leaves out spin–orbit coupling, which is strong on Ru, and can change or remove the moments, and with them the order and any gap."]}, "run_times": {"this_property": ["The learned potential PET-OMat, relaxations and nudged elastic bands for an interstitial's hops, then single points of the smaller cell in MACE-MPA-0 (55 atoms, at least 4 paths, minima and saddles relaxed again with 325 atoms): 89 min on 16 vCPUs (AMD EPYC).", "The learned potential PET-OMat, finite-difference Hessian to precondition DFT's steps, 2 runs (55 atoms): 40 to 45 s each on 4 vCPUs (AMD EPYC).", "r²SCAN single point, 7 runs (55 atoms, 9 k-points, spin-polarised, charged cell): 16 to 30 s each on 16 vCPUs (AMD EPYC), summing to 2.9 min.", "Together these used 25 vCPU-hours."]}}